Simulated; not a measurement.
{"formula": "AcH2Br", "space_group": "P-3m1", "property": "relaxed structure and formation energy", "method": {"name": "r²SCAN+rVV10", "program": "dft", "known_error": "On layered crystals in our tests, it missed measured formation enthalpies by 0.08 eV per atom and volumes by 1.9% on average."}, "notes": ["The values with spin–orbit coupling rest on a further run, with no atom moved. All the others leave it out.", "The hull is built from a list of measured and predicted phases of these elements, in the same method. Most of those were relaxed by a learned potential and then loosely by DFT, which in a few left the potential's cell as it was.", "The formation energy leaves out zero-point energy, which matters with so much hydrogen.", "A label such as H1 counts that element's sites, in the structure's order.", "The formation energy is relative to fcc Ac, H₂ molecules and solid Br₂.", "Actinium has no stable isotope, so this crystal is radioactive.", "The gap in r²SCAN+rVV10 is typically 20 to 30% too narrow, by our tests."], "values": {"formation_energy_eV_per_atom": -1.284, "energy_above_hull_meV_per_atom": 0, "cohesive_energy_eV_per_atom": 3.78, "band_gap_eV": 3.23, "gap_is_direct": false, "least_direct_gap_eV": 3.89, "density_g_per_cm3": 6.2, "volume_Å3_per_atom": 20.68, "magnetic_order": "none", "formation_energy_with_spin_orbit_eV_per_atom": -1.281, "band_gap_with_spin_orbit_eV": 3.24, "least_direct_gap_with_spin_orbit_eV": 3.78, "dimensions_of_bonding": 2, "is_polar": false, "nearest_neighbours_Å": {"Ac–H": 2.45, "H–Br": 3.13}, "neighbours": {"Ac": "7 H (3 at 2.45, 1 at 2.51 and 3 at 2.67 Å) and 3 Br at 3.17 Å", "H1": "3 Ac at 2.45 Å", "H2": "4 Ac (1 at 2.51 and 3 at 2.67 Å)", "Br": "1 H at 3.13 Å and 3 Ac at 3.17 Å"}, "lowest_mixture_of_other_formulas": [{"formula": "AcH3", "space_group": "Fm-3m", "share_of_atoms": 0.5, "formation_energy_eV_per_atom": -0.702, "structure_is_from": "the Materials Project"}, {"formula": "AcHBr2", "space_group": "P6_3/mmc", "share_of_atoms": 0.5, "formation_energy_eV_per_atom": -1.85, "structure_is_by_analogy": true}], "energy_above_that_mixture_meV_per_atom": -7}, "structure": {"cell": {"a": 4.219, "c": 10.735}, "sites": [["Ac", "2d", "1/3", "2/3", 0.1682], ["H", "2c", 0, 0, 0.1456], ["H", "2d", "1/3", "2/3", 0.9344], ["Br", "2d", "1/3", "2/3", 0.6432]], "relaxed_in": "r²SCAN+rVV10", "before_relaxation": {"source": "a calculated one from the Alexandria database", "space_group": "P-3m1", "cell": {"a": 4.226, "c": 11.089}, "sites": [["Ac", "2d", "1/3", "2/3", 0.1629], ["H", "2c", 0, 0, 0.1411], ["H", "2d", "1/3", "2/3", 0.9359], ["Br", "2d", "1/3", "2/3", 0.6543]]}}, "notes_on_the_results": {"notes": ["DFT reaches this structure both by itself and after a learned potential has taken the relaxation's first steps. No distortion of lower symmetry was looked for, except any that an order of spins or orbitals brings, so the crystal may be unstable against one.", "Through its 7 H and 3 Br, Ac shares faces with 6 Ac, and edges with 3 Ac.", "The strongest bonds, judged by their lengths, form layers, and the shortest contact between those is Br–Br at 3.92 Å.", "Another structure of this formula, one built by analogy with a form of TbH₂Br, in space group R-3m, is level with the crystal, and has nearly the same volume.", "No moments survive from a start with parallel spins.", "The band gap is indirect, from A to K. The least direct gap lies at Γ."]}, "run_times": {"relaxation_and_ground_state": ["The learned potential PET-MAD, first guess at the structure, which DFT may not use (8 atoms): 13 s on 4 vCPUs (Intel Xeon).", "r²SCAN+rVV10 single point, 3 runs (8 atoms): from 11 s (50 k-points) to 24 s (72 k-points, spin-polarised) on 4 vCPUs (AMD EPYC), summing to 53 s.", "r²SCAN+rVV10 relaxation, 3 runs (8 atoms): from 26 s (50 k-points, 5 steps) to 64 s (54 k-points, 12 steps) on 4 vCPUs (AMD EPYC), summing to 2.0 min.", "r²SCAN+rVV10 relaxation (8 atoms, 243 k-points, 2 steps): 9 s on 16 vCPUs (AMD EPYC).", "r²SCAN+rVV10 single point with band energies, 2 runs (8 atoms, 72 k-points): 13 s (bands at 59 k-points) and 13 s (bands at 20 k-points) on 4 vCPUs (AMD EPYC).", "r²SCAN+rVV10+SOC single point with band energies (8 atoms, 50 k-points, bands at 11 k-points): 19 s on 16 vCPUs (AMD EPYC).", "Together these used 22 vCPU-minutes."]}}